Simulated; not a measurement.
{"series": "Permittivity and gap: anatase TiO₂ with n times 1 Sr for Ti and 2 interstitial H, in the lowest arrangement found, stress-free", "what_changes": "the share", "about": "These values are gathered from the members' own records, and the series may have further members that aren't given here. A pair of members is compared in the methods that have both. The methods disagree on it if two put it in opposite orders, each by more than any stated margin, and it's otherwise too close to tell if one is within that margin. Signs are counted likewise. A percentage is null where the mean size is within the margin. Agreement between methods doesn't show that they're right.", "quantities": [{"quantity": "1000 over the mean static permittivity", "methods_and_checks": [{"for": ["n = 0"], "about": "DFT in VASP at 0 K, in small ordered cells, from structures that the learned potential PET-MAD proposed. Each functional has its own relaxations. A ferroelectric cell's permittivity is that of one frozen domain. So a dopant or strain that makes it more polar can lower it here, and yet raise it at room temperature, by bringing the Curie point nearer. No such permittivity has a check against measurements. Of the checks against measurements that bear on such cells, r²SCAN+rVV10 passed 1 and missed 2, as the members' records say."}, {"for": ["n = 1 in 16 formula units, Ti₁₅SrH₂O₃₂", "n = 1 in 8 formula units, Ti₇SrH₂O₁₆"], "about": "DFT in VASP at 0 K, in small ordered cells, from structures that the learned potential PET-MAD proposed. Each functional has its own relaxations. A ferroelectric cell's permittivity is that of one frozen domain. So a dopant or strain that makes it more polar can lower it here, and yet raise it at room temperature, by bringing the Curie point nearer. No such permittivity has a check against measurements. Of the checks against measurements that bear on such cells, r²SCAN+rVV10 passed 1 and missed 3, as the members' records say. It missed the check of changes with doping and alloying. A doped cell is one arrangement in one shape of cell, either of which can decide the sign of a change."}], "members": [{"member": "n = 0", "r²SCAN+rVV10": 21.0, "PBEsol": 19.3, "LDA": 22.4}, {"member": "n = 1 in 16 formula units, Ti₁₅SrH₂O₃₂", "note": "By formal charges, its ions' shifts give a polarisation in µC/cm² of 2.7 in r²SCAN+rVV10, 2.7 in PBEsol and 2.1 in the LDA.", "r²SCAN+rVV10": 26.4, "PBEsol": 24.9, "LDA": 28.8}, {"member": "n = 1 in 8 formula units, Ti₇SrH₂O₁₆", "note": "By formal charges, its ions' shifts give a polarisation in µC/cm² of 3.4 in r²SCAN+rVV10, 3.2 in PBEsol and 2.1 in the LDA. Its own record lists a doubt.", "r²SCAN+rVV10": 31.9, "PBEsol": 30.4, "LDA": 33.3}], "agreement": {"margin": 0.5, "all methods": {"on_each_member's_sign": {"agree": 3, "disagree": 0}, "on_each_pair's_order": {"agree": 3, "disagree": 0}}, "PBEsol against r²SCAN+rVV10": {"on_each_member's_sign": {"agree": 3, "disagree": 0}, "on_each_pair's_order": {"agree": 3, "disagree": 0}, "mean_difference": -1.57, "mean_absolute_difference_as_percent_of_the_mean_size": 5.9, "mean_absolute_difference_in_changes_between_members_as_percent_of_their_mean_size": 1.8}, "LDA against r²SCAN+rVV10": {"on_each_member's_sign": {"agree": 3, "disagree": 0}, "on_each_pair's_order": {"agree": 3, "disagree": 0}, "mean_difference": 1.73, "mean_absolute_difference_as_percent_of_the_mean_size": 6.6, "mean_absolute_difference_in_changes_between_members_as_percent_of_their_mean_size": 9.2}}}, {"quantity": "the permittivity between fields of ±1 MV/cm along the most polarisable axis", "methods_and_checks": [{"for": ["n = 0"], "about": "DFT in VASP at 0 K, in small ordered cells, from structures that the learned potential PET-MAD proposed. Each functional has its own relaxations. Of the checks against measurements that bear on such cells, r²SCAN+rVV10 passed none and missed 1, as the members' records say."}, {"for": ["n = 1 in 16 formula units, Ti₁₅SrH₂O₃₂", "n = 1 in 8 formula units, Ti₇SrH₂O₁₆"], "about": "DFT in VASP at 0 K, in small ordered cells, from structures that the learned potential PET-MAD proposed. Each functional has its own relaxations. Of the checks against measurements that bear on such cells, r²SCAN+rVV10 passed none and missed 1, as the members' records say. A doped cell is one arrangement in one shape of cell, either of which can decide the sign of a change."}], "members": [{"member": "n = 0", "r²SCAN+rVV10": 57.3, "PBEsol": 62.6, "LDA": 53.1}, {"member": "n = 1 in 16 formula units, Ti₁₅SrH₂O₃₂", "r²SCAN+rVV10": 43.3, "PBEsol": 45.7, "LDA": 39.2}, {"member": "n = 1 in 8 formula units, Ti₇SrH₂O₁₆", "note": "Its own record lists a doubt.", "r²SCAN+rVV10": 34.9, "PBEsol": 36.7, "LDA": 33.8}], "agreement": {"margin": 1.6, "all methods": {"on_each_member's_sign": {"agree": 3, "disagree": 0}, "on_each_pair's_order": {"agree": 3, "disagree": 0}}, "PBEsol against r²SCAN+rVV10": {"on_each_member's_sign": {"agree": 3, "disagree": 0}, "on_each_pair's_order": {"agree": 3, "disagree": 0}, "mean_difference": 3.17, "mean_absolute_difference_as_percent_of_the_mean_size": 7.0, "mean_absolute_difference_in_changes_between_members_as_percent_of_their_mean_size": 15.6}, "LDA against r²SCAN+rVV10": {"on_each_member's_sign": {"agree": 3, "disagree": 0}, "on_each_pair's_order": {"agree": 3, "disagree": 0}, "mean_difference": -3.13, "mean_absolute_difference_as_percent_of_the_mean_size": 6.9, "mean_absolute_difference_in_changes_between_members_as_percent_of_their_mean_size": 13.8}}}, {"quantity": "the gap, in eV", "methods_and_checks": [{"for": ["n = 0"], "about": "DFT in VASP at 0 K, in small ordered cells, from structures that the learned potential PET-MAD proposed. Each functional has its own relaxations, but for the hybrids and any G₀W₀, which are on the r²SCAN+rVV10 structures. Of the checks against measurements that bear on such cells, HSE06 passed 1 and missed none, as the members' records say."}, {"for": ["n = 1 in 16 formula units, Ti₁₅SrH₂O₃₂", "n = 1 in 8 formula units, Ti₇SrH₂O₁₆"], "about": "DFT in VASP at 0 K, in small ordered cells, from structures that the learned potential PET-MAD proposed. Each functional has its own relaxations, but for the hybrids and any G₀W₀, which are on the r²SCAN+rVV10 structures. Of the checks against measurements that bear on such cells, HSE06 passed 1 and missed none, as the members' records say. A doped cell is one arrangement in one shape of cell, either of which can decide the sign of a change."}], "members": [{"member": "n = 0", "r²SCAN+rVV10": 2.55, "PBEsol": 2.14, "LDA": 2.11, "HSE06": 3.69, "dielectric-dependent hybrid": 3.5, "G₀W₀": 3.91}, {"member": "n = 1 in 16 formula units, Ti₁₅SrH₂O₃₂", "r²SCAN+rVV10": 2.47, "PBEsol": 2.08, "LDA": 2.11, "HSE06": 3.66, "dielectric-dependent hybrid": 3.58}, {"member": "n = 1 in 8 formula units, Ti₇SrH₂O₁₆", "note": "Its own record lists a doubt.", "r²SCAN+rVV10": 2.49, "PBEsol": 2.11, "LDA": 2.13, "HSE06": 3.68, "dielectric-dependent hybrid": 3.73}], "agreement": {"margin": 0.02, "all methods": {"on_each_member's_sign": {"agree": 3, "disagree": 0}, "on_each_pair's_order": {"agree": 0, "disagree": 2, "too_close_to_tell": 1}}, "PBEsol against r²SCAN+rVV10": {"on_each_member's_sign": {"agree": 3, "disagree": 0}, "on_each_pair's_order": {"agree": 2, "disagree": 0, "too_close_to_tell": 1}, "mean_difference": -0.393, "mean_absolute_difference_as_percent_of_the_mean_size": 15.7, "mean_absolute_difference_in_changes_between_members_as_percent_of_their_mean_size": 37.5}, "LDA against r²SCAN+rVV10": {"on_each_member's_sign": {"agree": 3, "disagree": 0}, "on_each_pair's_order": {"agree": 0, "disagree": 0, "too_close_to_tell": 3}, "mean_difference": -0.387, "mean_absolute_difference_as_percent_of_the_mean_size": 15.4, "mean_absolute_difference_in_changes_between_members_as_percent_of_their_mean_size": 100.0}, "HSE06 against r²SCAN+rVV10": {"on_each_member's_sign": {"agree": 3, "disagree": 0}, "on_each_pair's_order": {"agree": 1, "disagree": 0, "too_close_to_tell": 2}, "mean_difference": 1.17, "mean_absolute_difference_as_percent_of_the_mean_size": 46.9, "mean_absolute_difference_in_changes_between_members_as_percent_of_their_mean_size": 62.5}, "dielectric-dependent hybrid against r²SCAN+rVV10": {"on_each_member's_sign": {"agree": 3, "disagree": 0}, "on_each_pair's_order": {"agree": 0, "disagree": 2, "too_close_to_tell": 1}, "mean_difference": 1.1, "mean_absolute_difference_as_percent_of_the_mean_size": 43.9, "mean_absolute_difference_in_changes_between_members_as_percent_of_their_mean_size": 362.5}}}]}